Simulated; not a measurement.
{"formula": "Cs5PtBi2", "space_group": "R-3m", "property": "orbital make-up of the electronic states", "method": {"name": "r²SCAN+rVV10, with Löwdin's projections of the states", "program": "our DFT code", "known_error": "In our tests on 61 crystals, our DFT code and VASP agreed within 0.05 eV on a centre and 1 point on a share nine times in ten, but another choice of orbitals often changes a share by 10 to 60% of itself, and typically moves a centre by 0.1 eV, or by 0.3 for an early metal's d and 0.7 for a metal's p."}, "notes": ["Our DFT code projects the states on free atoms' orbitals, made orthogonal by Löwdin's method, and our own script averages over energy, so counts and shares are approximate.", "A shell's centre is the mean energy of the middle 80% of its filled states, over all its element's atoms, and its marks are the means around their 10% and 90% points. Its count includes its share of the bonds, so a formally empty shell has one too.", "Energies are from the Fermi level, and states are counted down to −12 eV, or −17 for Cs 5p, Bi 6s and Bi 6p. A shell may have gaps between its marks, so its centre is a mean and needn't be a level. Weight in a distant band can pull a mark far out, and the centre too.", "Densities of states are of both spins, and are converged to about 5%, except beside narrow peaks and in dips. Those at the Fermi level are averaged over about 0.1 eV, so beside a steep edge they take in its tail.", "The empty d shell of Cs isn't projected on, though those of Ca, Sr and Ba are. So the other atoms' figures take in part of that weight, and can read up to about a fifth higher than they would beside one of those three.", "The rest of the states lies in shells that aren't named, such as most elements' outer s, or in no orbital, as between the atoms. Most metals' empty p shells aren't projected on, so their neighbours' counts and shares take in part of that weight.", "These states are calculated without spin–orbit coupling, which would split Bi 6p, Cs 5p and Pt 5d.", "The remaining notes are on the crystal's structure and ground state.", "The ground state's two gaps alone don't show whether spin–orbit coupling has inverted the bands.", "r²SCAN+rVV10 can give a metal moments that are too large, or that the real one lacks, and can choose the wrong order."], "caution": "The crystal's structure or ground state is in some doubt; see the notes after the results.", "values": {"filled_shells": {"Cs 5p": {"electrons_per_atom": 6.0, "centre_eV": -10.21, "lower_mark_eV": -10.9, "upper_mark_eV": -9.6}, "Pt 5d": {"electrons_per_atom": 9.3, "centre_eV": -1.94, "lower_mark_eV": -2.8, "upper_mark_eV": -1.0}, "Bi 6s": {"electrons_per_atom": 1.8, "centre_eV": -9.97, "lower_mark_eV": -11.0, "upper_mark_eV": -8.8}, "Bi 6p": {"electrons_per_atom": 4.4, "centre_eV": -1.25, "lower_mark_eV": -3.1, "upper_mark_eV": -0.3}}, "states_at_the_fermi_level_per_eV_per_atom": 0.49, "mean_states_per_eV_per_atom_in_ranges_from_the_fermi_level": {"−1.5 to 0 eV": 0.79, "−0.3 to 0 eV": 0.75, "0 to 0.3 eV": 0.42, "0 to 1.5 eV": 0.11}, "shares_at_the_fermi_level_percent": {"Bi 6p": 56, "Pt 5d": 26, "the rest": 19}, "states_at_the_fermi_level_per_eV_per_atom_of_its_element": {"Pt 5d": 1.0, "Bi 6s": 0.004, "Bi 6p": 1.09}}, "structure": {"cell": {"a": 6.403, "c": 30.063}, "sites": [["Cs", "3a", 0, 0, 0], ["Cs", "6c", 0, 0, 0.1441], ["Cs", "6c", 0, 0, 0.2807], ["Pt", "3b", 0, 0, 0.5], ["Bi", "6c", 0, 0, 0.4115]], "relaxed_in": "r²SCAN+rVV10", "starting_structure": "a calculated one from the Alexandria database"}, "ground_state": {"method": "r²SCAN+rVV10", "program": "our DFT code", "energy_above_hull_meV_per_atom": 34, "magnetic_order": "antiferromagnetic", "kind_of_order_is_decided_in_this_method": false}, "notes_on_the_results": {"notes": ["Within 1.5 eV of the Fermi level the density of states, per eV and atom and averaged over about 0.1 eV, is highest (1.61) at the lower end of that range. Unaveraged, it is under 0.002, as in a gap or a very light band, from about +0.29 to +1.09 eV.", "The remaining notes are on the crystal's structure and ground state.", "The magnetic order is undecided, since the lowest states are too close to rank with confidence."]}, "run_times": {"this_property": ["Our DFT code, r²SCAN+rVV10 single point with density of states (16 atoms, 7×7×7 k-mesh, 12×12×12 k-mesh for the density of states, spin-polarised): 8.6 min on 16 vCPUs (Intel Xeon)."]}}